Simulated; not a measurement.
{"material": "amorphous Si₅₇H₃₅C₈ at 2.213 g/cm³", "family": "covalent amorphous films", "design": {"base": "Si", "second": "H", "second_percent": 35, "third": "C", "third_percent": 8, "fourth": null, "fourth_percent": 0, "packing": 102}, "nominal_atomic_percent": {"C": 8.0, "H": 35.0, "Si": 57.0}, "method": "Learned potentials (NEPs) cooled 6 melts of about 132 atoms (starting temperature 2100 to 3300 K) at 4.6 to 7.3 K/ps, at the design's density. Of several coolings of each, the amorphous one of lowest energy was annealed by the learned potential PET-MAD. The amorphous ones were 6 from NEP89. r²SCAN+rVV10 then relaxed each glass's atoms at 0 K. Springs hindered gas molecules from forming while it was hot, and where there is Si they also hinder any O from bonding to C or H. The density is an input. So fast a quench leaves far more dangling bonds than a real film has, and the composition may really crystallise or unmix. VASP then calculated the cells in r²SCAN+rVV10 at one k-point, without spin. A learned potential proposes how the ions follow a strain or a field, and directions in which it slides are pinned. That can leave one cell's modulus a fifth too high. The moduli are Voigt's averages, an upper bound. Neighbours are counted within 0.4 Å of the sum of their covalent radii but not across four-membered rings, and their means are over the atoms other than hydrogen. The mean bond length averages each kind of bond's median, and leaves out bonds to hydrogen. The formation energy is from the elements' crystals and molecules, with no correction. The electrons' responses are plain r²SCAN's. The spectrum is of independent electrons on a finer mesh, with the empty bands raised by HSE06's shift. The index is at 633 nm, from ε∞ in a finite field, with that spectrum's dispersion.", "check_against_measurements": {"summary": "Against measurements on deposited films, at their measured densities, this method's mean error, and its root-mean-square error in a change, were: Young's modulus 15% high and 31% (9 cases, and 4 with no value); index 31% high and 76% (10 cases, and 7 with no value); dielectric constant κ 4% low and 23% (13 cases, and 1 with no value). Over amorphous materials of all sorts, they were 1% high and 2% for 50 bond lengths, and 1% high and 13% for 53 coordination numbers. The index did no better than predicting no change. No formation energy or thermal conductivity was compared.", "properties": {"Young's modulus": {"bar": "missed, with an error in a change of 31%, against a bar of 22% and 143% for predicting no change", "least_change_taken_as_resolved": "37%"}, "dielectric constant κ": {"bar": "missed, with an error in a change of 23%, against a bar of 15% and 40% for predicting no change", "least_change_taken_as_resolved": "27%"}, "mean bond length": {"bar": "missed, with an error in a change of 2.7% among films, against a bar of 2% and 22% for predicting no change", "least_change_taken_as_resolved": "4%"}, "mean coordination number": {"bar": "missed, with an error in a change of 13% (15% among films), against a bar of 10% and 69% for predicting no change", "least_change_taken_as_resolved": "17%"}}, "failed": {"refractive index": "an error in a change of 76%, against a bar of 3.5% and 18% for predicting no change"}}, "caution": "Some of these results are doubtful; see the notes after them.", "density_g_per_cm3": {"mean": 2.213, "standard_error": 0.0, "cells": 6}, "youngs_modulus_gpa": {"mean": 92.71, "standard_error": 2.319, "cells": 6}, "refractive_index": {"mean": 3.52, "standard_error": 0.233, "cells": 2}, "static_dielectric_constant": {"mean": 13.757, "standard_error": 0.434, "cells": 2}, "mean_coordination": {"mean": 4.031, "standard_error": 0.016, "cells": 6}, "mean_bond_length_angstrom": {"mean": 2.285, "standard_error": 0.005, "cells": 6}, "formation_energy_ev_per_atom": {"mean": 0.153, "standard_error": 0.006, "cells": 6}, "pressure_gpa": {"mean": 6.296, "standard_error": 0.386, "cells": 6}, "neighbours": {"C": {"C": {"number": 0.476, "median_distance_angstrom": 1.514}, "H": {"number": 2.794, "median_distance_angstrom": 1.09}, "Si": {"number": 0.73, "median_distance_angstrom": 1.87}}, "H": {"C": {"number": 0.638, "median_distance_angstrom": 1.09}, "Si": {"number": 0.37, "median_distance_angstrom": 1.485}}, "Si": {"C": {"number": 0.102, "median_distance_angstrom": 1.87}, "H": {"number": 0.227, "median_distance_angstrom": 1.485}, "Si": {"number": 3.707, "median_distance_angstrom": 2.321}}}, "notes_on_the_results": {"known_limit": "A later test found that the cells of amorphous Si₅₇H₃₅C₈ at 2.213 g/cm³ (a packing of 102) have partly unmixed. On average, Si is 91% of the atoms in a cell's richer half and 34% in the other, where a random mix would give about 64% and 50%. The means over the cells may therefore depend on their size, and needn't be a uniform film's. ", "remarks": ["Cell 1 gave no response to a field. Its gap in r²SCAN is under 0.25 eV, which is too narrow for a finite field.", "Cell 3 gave no response to a field. Its ε∞ was very uneven or far too large, as a level in the gap can make it, and is left out.", "The cells together hold free molecules, which a real film might lose: 3 C3H8, 12 CH4.", "HSE06's highest filled and lowest empty levels at Γ, which may be a defect's, lie 0.33, 0.96, 0.30, 0.57 eV apart in the cells. It puts the six levels on each side of the gap 0.35 eV further apart, on average, than r²SCAN does.", "The cells' own indices are 3.746, 3.281.", "These cells' mean spectrum absorbs at the index's wavelength (α is about 200,000 cm⁻¹), so that figure is the real part."]}, "run_times": ["melt and quenches on learned NEPs in LAMMPS, and an anneal on PET-MAD-S 1.6, 6 runs (131 to 132 atoms): 5,838 to 6,017 s each on 4 vCPUs (AMD EPYC).", "r²SCAN+rVV10 relaxation in VASP, 6 runs (131 to 132 atoms): 565 to 2,003 s each on 16 vCPUs (AMD EPYC).", "r²SCAN response to a field in VASP, with no result: 111 s on 16 vCPUs (AMD EPYC).", "r²SCAN+rVV10 elastic constants in VASP, 6 runs (131 to 132 atoms): 664 to 1,600 s each on 16 vCPUs (AMD EPYC, Intel Xeon).", "HSE06 levels in VASP, 4 runs (131 to 132 atoms): 90 to 124 s each on 16 vCPUs (AMD EPYC, Intel Xeon).", "r²SCAN optical spectrum in VASP, 4 runs (131 to 132 atoms): 415 to 835 s each on 16 vCPUs (AMD EPYC, Intel Xeon).", "r²SCAN response to a field in VASP, 3 runs (131 to 132 atoms): 1,299 to 3,548 s each on 16 vCPUs (AMD EPYC).", "r²SCAN+rVV10 force constants in VASP, 3 runs (131 to 132 atoms): 480 to 1,042 s each on 16 vCPUs (AMD EPYC, Intel Xeon)."]}